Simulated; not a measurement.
{"formula": "CaZr4(PO4)6", "space_group": "R-3", "property": "electric field gradients and quadrupole couplings", "method": {"name": "r²SCAN", "program": "dft", "known_error": "In our tests on 74 crystals, 83 quadrupole couplings of various elements lay typically 10% from the measured ones, and within 25% four times in five, though small ones can be far off."}, "notes": ["The gradients are for atoms at rest. Vzz is the tensor's principal value of largest size. A coupling is the size of eQVzz/h, for the isotope's tabulated quadrupole moment Q (Stone, IAEA, INDC(NDS)-0833, 2021). A site's number counts its element's sites in the structure's order.", "The remaining notes are on the crystal's structure and ground state.", "The gap in r²SCAN is typically 20 to 30% too narrow, by our tests."], "values": {"sites": {"Ca": {"Vzz_1e21_V_per_m2": -4.5, "asymmetry": 0.0, "isotope": "43Ca", "quadrupole_coupling_size_MHz": 4.44, "highest_NQR_line_MHz": 0.951}, "Zr1": {"Vzz_1e21_V_per_m2": -3.18, "asymmetry": 0.0, "isotope": "91Zr", "quadrupole_coupling_size_MHz": 13.5, "highest_NQR_line_MHz": 4.06}, "Zr2": {"Vzz_1e21_V_per_m2": 3.58, "asymmetry": 0.0, "isotope": "91Zr", "quadrupole_coupling_size_MHz": 15.2, "highest_NQR_line_MHz": 4.57}, "P": {"Vzz_1e21_V_per_m2": -1.13, "asymmetry": 0.73}, "O1": {"Vzz_1e21_V_per_m2": 9.21, "asymmetry": 0.03, "Vzz_axis": "towards a neighbouring P", "isotope": "17O", "quadrupole_coupling_size_MHz": 5.7, "highest_NQR_line_MHz": 1.71}, "O2": {"Vzz_1e21_V_per_m2": 9.1, "asymmetry": 0.35, "Vzz_axis": "at right angles to c (towards a neighbouring P)", "isotope": "17O", "quadrupole_coupling_size_MHz": 5.63, "highest_NQR_line_MHz": 1.65}, "O3": {"Vzz_1e21_V_per_m2": 9.08, "asymmetry": 0.05, "Vzz_axis": "towards a neighbouring P", "isotope": "17O", "quadrupole_coupling_size_MHz": 5.62, "highest_NQR_line_MHz": 1.68}, "O4": {"Vzz_1e21_V_per_m2": 9.15, "asymmetry": 0.11, "Vzz_axis": "towards a neighbouring P", "isotope": "17O", "quadrupole_coupling_size_MHz": 5.66, "highest_NQR_line_MHz": 1.7}}}, "structure": {"cell": {"a": 8.855, "c": 22.645}, "sites": [["Ca", "3a", 0, 0, 0], ["Zr", "6c", 0, 0, 0.1485], ["Zr", "6c", 0, 0, 0.3613], ["P", "18f", 0.0109, 0.2929, 0.7469], ["O", "18f", 0.0085, 0.1964, 0.8037], ["O", "18f", 0.013, 0.8301, 0.917], ["O", "18f", 0.0407, 0.2132, 0.4096], ["O", "18f", 0.0422, 0.2089, 0.6932]], "relaxed_in": "r²SCAN", "starting_structure": "a calculated one from the Materials Project"}, "ground_state": {"method": "r²SCAN", "program": "dft", "energy_above_hull_meV_per_atom": 0, "magnetic_order": "none"}, "notes_on_the_results": {"notes": ["By Löwdin's projections, O1's p orbital along the axis of Vzz holds 1.54 electrons, and the two across it 1.77 each on average; O2's p orbital along the axis of Vzz holds 1.55 electrons, and the two across it 1.78 each on average; O4's p orbital along the axis of Vzz holds 1.55 electrons, and the two across it 1.78 each on average. These counts move charge from anions to cations, so they compare only between sites with like neighbours, and to about 0.03 electron. In our tests such counts followed large changes of a gradient, but not always those of about 10%."]}, "run_times": {"this_property": ["r²SCAN single point with electric field gradients (35 atoms, 98 k-points): 6 s on 16 vCPUs (AMD EPYC).", "r²SCAN single point (35 atoms, 98 k-points): 27 s on 16 vCPUs (Intel Xeon).", "Together these used 8.8 vCPU-minutes."]}}